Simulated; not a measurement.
{"formula": "RbAuO", "space_group": "I4/mmm", "property": "lattice thermal conductivity", "of": {"temperature_K": 300}, "method": {"name": "the phonons' Boltzmann equation with three-phonon, four-phonon and isotope scattering, and wave-like tunnelling between branches, on forces from r²SCAN", "program": "The DFT code, phono3py 4.13 and FourPhonon 1.3, with our own scripts for the force constants", "known_error": "In our test of r²SCAN near 300 K on 44 crystals that are bonded in three dimensions, it lay typically 13% above single crystals' measured values and 50% above polycrystals', and one in ten was off by a factor of 2."}, "notes": ["The crystal is taken as perfectly ordered, and any mixing of its elements on one kind of site, as in a solid solution, would usually lower the conductivity, and greatly if their masses differ widely.", "The conductivity is a mean over directions, for the perfect lattice as it is at 0 K, whether or not that survives to this temperature.", "The force constants were fitted to the forces in 76 randomly displaced supercells, with Born charges found by perturbation theory with r²SCAN.", "The strongest bonds set the cubic forces' share, which says little of a loosely held atom.", "The carriers' medians are weighted by the heat that each mode carries, and that of the free path needn't be the product of the other two. These medians follow whichever modes still carry the heat, so more scattering can raise them.", "Branches are counted from the lowest at each wavevector.", "The phonons' mesh has 550 wavevectors, and a listed mode's share of the heat is that of all its equivalent wavevectors together. The modes nearest Γ also stand for the longer waves that the mesh misses, so their shares, and those of the lowest frequencies, depend on the mesh.", "Tunnelling between branches is in the conductivity, and is left out of the shares of the heat and of the medians.", "Wavevectors q are in the reciprocal axes of the conventional cell.", "The values leave out spin–orbit coupling.", "The remaining notes are on the crystal's structure and ground state.", "In our tests on compounds of Rh, Ir, Pd, Pt or Au with oxygen or a halogen, the gap in r²SCAN was typically 30 to 50% narrower than HSE06's, which may itself be too wide."], "values": {"conductivity_W_per_m_K": 1.6, "conductivity_by_axis_W_per_m_K": {"a": 1.6, "b": 1.6, "c": 1.8}, "isotopically_pure_conductivity_W_per_m_K": 1.6, "conductivity_in_100_nm_grains_W_per_m_K": 1.2, "conductivity_by_axis_within_one_100_nm_grain_W_per_m_K": {"a": 1.2, "b": 1.2, "c": 1.3}, "frequency_below_which_heat_is_carried_in_100_nm_grains_cm-1": {"50%": 32, "90%": 75}, "percent_of_heat_by_the_lowest_three_branches_in_100_nm_grains": 65, "lattice_thermal_diffusivity_mm2_per_s": 1.1, "isochoric_heat_capacity_MJ_per_m3_K": 1.53, "heat_carriers": {"median_free_path_nm": 21, "median_speed_km_per_s": 1.2, "median_lifetime_ps": 14, "percent_of_heat_capacity_that_carries_half_the_heat": 1.8}, "frequency_below_which_heat_is_carried_cm-1": {"50%": 28, "90%": 68}, "percent_of_heat_by_frequency_cm-1": {"0 to 10": 8, "10 to 20": 21, "20 to 30": 24, "30 to 40": 18, "40 to 50": 12, "50 to 60": 4, "60 to 70": 4, "70 to 80": 3, "80 to 90": 3, "over 90": 3}, "percent_of_heat_by_branch": {"1": 28, "2": 21, "3": 23, "4": 7, "5": 4, "6": 3, "7 to 36": 13}, "modes_that_carry_the_most_heat": [{"branch": 3, "at": "q = (1/5, 0, 1/11)", "equivalent_wavevectors": 8, "frequency_cm-1": 21, "speed_km_per_s": 2.4, "lifetime_ps": 35, "percent_of_heat": 4.5}, {"branch": 1, "at": "q = (1/5, 0, 0)", "equivalent_wavevectors": 4, "frequency_cm-1": 7, "speed_km_per_s": 1.1, "lifetime_ps": 210, "percent_of_heat": 3.3}, {"branch": 3, "at": "q = (1/5, 0, 0)", "equivalent_wavevectors": 4, "frequency_cm-1": 19, "speed_km_per_s": 2.7, "lifetime_ps": 33, "percent_of_heat": 3.3}, {"branch": 1, "at": "q = (1/5, 1/5, 1/11)", "equivalent_wavevectors": 8, "frequency_cm-1": 16, "speed_km_per_s": 1.4, "lifetime_ps": 50, "percent_of_heat": 2.0}, {"branch": 2, "at": "q = (1/5, 0, 1/11)", "equivalent_wavevectors": 8, "frequency_cm-1": 14, "speed_km_per_s": 1.8, "lifetime_ps": 28, "percent_of_heat": 1.9}, {"branch": 2, "at": "q = (0, 0, 1/11)", "equivalent_wavevectors": 2, "frequency_cm-1": 5, "speed_km_per_s": 1.0, "lifetime_ps": 370, "percent_of_heat": 1.9}, {"branch": 1, "at": "q = (0, 0, 1/11)", "equivalent_wavevectors": 2, "frequency_cm-1": 5, "speed_km_per_s": 1.0, "lifetime_ps": 370, "percent_of_heat": 1.9}, {"branch": 3, "at": "q = (1/5, 1/5, 1/11)", "equivalent_wavevectors": 8, "frequency_cm-1": 28, "speed_km_per_s": 2.4, "lifetime_ps": 13, "percent_of_heat": 1.6}], "heat_capacity_weighted_anharmonic_linewidth_percent_of_frequency": 2.7, "cubic_forces_at_classical_thermal_displacements_percent_of_harmonic": 23, "four_phonon_percent_of_heat_carrying_phonons_scattering": 10, "tunnelling_percent_of_conductivity": 7}, "structure": {"cell": {"a": 9.953, "c": 5.833}, "sites": [["Rb", "8i", 0.3063, 0, 0], ["Au", "8h", 0.3506, 0.3506, 0], ["O", "8j", 0.2116, 0.5, 0]], "relaxed_in": "r²SCAN", "starting_structure": "a calculated one from the Materials Project"}, "ground_state": {"method": "r²SCAN", "program": "dft", "energy_above_hull_meV_per_atom": 0, "magnetic_order": "none"}, "notes_on_the_results": {"notes": ["The conductivity would be 12% higher without four-phonon scattering, and unchanged in the relaxation-time approximation.", "Our own correction for the longest sound waves, which phono3py's mesh samples poorly, gives 10% of the conductivity.", "The grains' walls are taken to scatter every phonon. The conductivity in grains includes 0.12 W/(m K) of tunnelling, which was calculated again with the walls' scattering added to the modes' widths. The values by axis within one grain include tunnelling.", "Tunnelling isn't calculated again for the mean values without four-phonon scattering and with one isotope of each element, but is held at 0.12 W/(m K).", "By the fitted force constants, the lowest optical mode at Γ is 35 cm⁻¹, moving the atoms mostly along c, with 71% of its kinetic energy on Au and 22% on Rb; and the lowest mode of the waves that double the cell, at q = (1/2, 1/2, 0), is 23 cm⁻¹, moving the atoms mostly along c, with 59% of its kinetic energy on Au and 33% on Rb. Under 40 cm⁻¹ the fit can be off by tens of cm⁻¹, and can hide a weak instability. A mode can be low because its atoms are heavy, so these shares needn't show which atom is held most loosely.", "A separate calculation of its harmonic spectrum, by frozen waves, found no imaginary mode at its own wavevectors."]}, "run_times": {"this_property": ["Drawing of randomly displaced supercells: 1 s on 4 vCPUs (AMD EPYC).", "r²SCAN single point, 72 runs: from 11 s (36 atoms, 9 k-points) to 30 s (60 atoms, 12 k-points) on 16 vCPUs (AMD EPYC), summing to 21 min.", "r²SCAN single point, 8 runs (36 atoms): from 23 s (6 k-points) to 31 s (2×2×2 k-mesh) on 4 vCPUs (AMD EPYC), summing to 3.6 min.", "r²SCAN DFPT permittivity and Born charges with their ground state (12 atoms, 48 k-points, further k-points of its own for the field's response): 20 s on 16 vCPUs (AMD EPYC).", "phono3py and FourPhonon, phonon Boltzmann transport with three-phonon scattering and randomly sampled four-phonon processes, after a fit of force constants to given forces (12 atoms, 550 three-phonon q-points): 94 s on 16 vCPUs (AMD EPYC).", "Together these used 6.4 vCPU-hours."]}}